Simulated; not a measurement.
{"formula": "Ta2Ga3Al4", "space_group": "C2/m", "property": "orbital make-up of the electronic states", "method": {"name": "r²SCAN, with Löwdin's projections of the states", "program": "our DFT code", "known_error": "In our tests on 61 crystals, our DFT code and VASP agreed within 0.05 eV on a centre and 1 point on a share nine times in ten, but another choice of orbitals often changes a share by 10 to 60% of itself, and typically moves a centre by 0.1 eV, or by 0.3 for an early metal's d and 0.7 for a metal's p."}, "notes": ["Our DFT code projects the states on free atoms' orbitals, made orthogonal by Löwdin's method, and our own script averages over energy, so counts and shares are approximate.", "A shell's centre is the mean energy of the middle 80% of its filled states, over all its element's atoms, and its marks are the means around their 10% and 90% points. Its count includes its share of the bonds, so a formally empty shell has one too.", "Energies are from the Fermi level, and states are counted down to −17 eV. A shell may have gaps between its marks, so its centre is a mean and needn't be a level. Weight in a distant band can pull a mark far out, and the centre too.", "Densities of states are of both spins, and are converged to about 5%, except beside narrow peaks and in dips. Those at the Fermi level are averaged over about 0.1 eV, so beside a steep edge they take in its tail.", "The rest of the states lies in shells that aren't named, such as most elements' outer s, or in no orbital, as between the atoms. Most metals' empty p shells aren't projected on, so their neighbours' counts and shares take in part of that weight.", "These states are calculated without spin–orbit coupling, which would split Ta 5d."], "values": {"filled_shells": {"Ta 5d": {"electrons_per_atom": 4.4, "centre_eV": -2.36, "lower_mark_eV": -6.0, "upper_mark_eV": -0.6}, "Ga 4s": {"electrons_per_atom": 1.0, "centre_eV": -6.77, "lower_mark_eV": -10.5, "upper_mark_eV": -2.4}, "Ga 4p": {"electrons_per_atom": 2.1, "centre_eV": -4.24, "lower_mark_eV": -8.7, "upper_mark_eV": -1.2}, "Al 3p": {"electrons_per_atom": 2.1, "centre_eV": -4.21, "lower_mark_eV": -9.1, "upper_mark_eV": -1.2}}, "states_at_the_fermi_level_per_eV_per_atom": 0.33, "mean_states_per_eV_per_atom_in_ranges_from_the_fermi_level": {"−1.5 to 0 eV": 0.43, "−0.3 to 0 eV": 0.31, "0 to 0.3 eV": 0.39, "0 to 1.5 eV": 0.33}, "shares_at_the_fermi_level_percent": {"Ta 5d": 48, "Al 3p": 19, "Ga 4p": 18, "Ga 4s": 3, "the rest": 12}, "states_at_the_fermi_level_per_eV_per_atom_of_its_element": {"Ta 5d": 0.72, "Ga 4s": 0.032, "Ga 4p": 0.18, "Al 3p": 0.14}}, "structure": {"cell": {"a": 9.374, "b": 3.737, "c": 8.764, "beta": 111.86}, "sites": [["Ta", "4i", 0.3463, 0, 0.7837], ["Ga", "2a", 0, 0, 0], ["Ga", "4i", 0.3257, 0, 0.4524], ["Al", "4i", 0.0153, 0, 0.6743], ["Al", "4i", 0.3269, 0, 0.1103]], "relaxed_in": "r²SCAN", "starting_structure": "a calculated one from the Alexandria database"}, "ground_state": {"method": "r²SCAN", "program": "our DFT code", "energy_above_hull_meV_per_atom": 95, "magnetic_order": "none"}, "notes_on_the_results": {"notes": ["Within 1.5 eV of the Fermi level the density of states, per eV and atom and averaged over about 0.1 eV, is highest (0.73) at −1.25 eV. Within 1.5 eV of the Fermi level it is lowest (0.23) at +0.75 eV."]}, "run_times": {"this_property": ["Our DFT code, r²SCAN single point with density of states (9 atoms, 11×11×11 k-mesh, 20×20×20 k-mesh for the density of states): 55 s on 16 vCPUs (AMD EPYC)."]}}